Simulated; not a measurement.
{"formula": "CsLi2SbI6", "space_group": "R-3", "property": "relaxed structure and formation energy", "method": {"name": "r²SCAN+rVV10", "program": "our DFT code"}, "notes": ["A learned potential took the relaxation's first steps, and DFT finished it. No distortion of lower symmetry was looked for, except any that an order of spins or orbitals brings, so the crystal may be unstable against one.", "The values with spin–orbit coupling rest on a further run, with no atom moved. All the others leave it out. In our tests on six compounds, our DFT code and VASP differed by 0.01 eV per atom on average in the coupling's effect on the formation energy.", "The hull is built from a list of measured and predicted phases of these elements, in the same method. Most of those were relaxed by a learned potential and then loosely by DFT, which in a few left the potential's cell as it was.", "The formation energy is relative to bcc Cs, bcc Li, rhombohedral Sb and solid I₂.", "Our list of phases has no other structure of this formula, so none was compared.", "The gap of a halide in r²SCAN+rVV10 is typically 25 to 35% too narrow, by our tests.", "With spin–orbit coupling a gap in r²SCAN+rVV10 is usually too narrow, so it needn't be nearer the real one than the gap without."], "values": {"formation_energy_eV_per_atom": -1.034, "energy_above_hull_meV_per_atom": 45, "cohesive_energy_eV_per_atom": 2.59, "band_gap_eV": 2.87, "gap_is_direct": false, "least_direct_gap_eV": 2.9, "density_g_per_cm3": 3.91, "volume_Å3_per_atom": 43.75, "magnetic_order": "none", "formation_energy_with_spin_orbit_eV_per_atom": -1.018, "band_gap_with_spin_orbit_eV": 2.54, "least_direct_gap_with_spin_orbit_eV": 2.62, "dimensions_of_bonding": 3, "is_polar": false, "nearest_neighbours_Å": {"Li–I": 2.97, "Sb–I": 3.02, "Cs–I": 3.81}, "neighbours": {"Cs": "6 I at 3.81 Å", "Li": "6 I (3 at 2.97 and 3 at 3.03 Å) [LiI₆ octahedron]", "Sb": "6 I at 3.02 Å [SbI₆ octahedron]", "I": "2 Li at 2.97 and 3.03 Å, 1 Sb at 3.02 Å and 1 Cs at 3.81 Å"}, "lowest_mixture_of_other_formulas": [{"formula": "Cs3Sb2I9", "space_group": "P6_3/mmc", "share_of_atoms": 0.467, "formation_energy_eV_per_atom": -1.036, "structure_is_from": "the Materials Project"}, {"formula": "LiI", "space_group": "Fm-3m", "share_of_atoms": 0.4, "formation_energy_eV_per_atom": -1.365, "structure_is_from": "the Materials Project"}, {"formula": "SbI3", "space_group": "R-3", "share_of_atoms": 0.133, "formation_energy_eV_per_atom": -0.367, "structure_is_from": "the Materials Project"}], "energy_above_that_mixture_meV_per_atom": 45}, "structure": {"cell": {"a": 7.437, "c": 27.401}, "sites": [["Cs", "3a", 0, 0, 0], ["Li", "6c", 0, 0, 0.1665], ["Sb", "3b", 0, 0, 0.5], ["I", "18f", 0.0015, 0.3274, 0.2289]], "relaxed_in": "r²SCAN+rVV10", "before_relaxation": {"source": "a calculated one from the Alexandria database", "space_group": "R-3", "cell": {"a": 7.563, "c": 28.054}, "sites": [["Cs", "3a", 0, 0, 0], ["Li", "6c", 0, 0, 0.167], ["Sb", "3b", 0, 0, 0.5], ["I", "18f", 0.0003, 0.3297, 0.2272]]}}, "notes_on_the_results": {"notes": ["Through its 6 I, Li shares edges with 3 Li and 3 Sb. Through its 6 I, Sb shares edges with 6 Li. That count leaves out Cs.", "No moments survive from a start with parallel spins.", "The band gap is indirect, from a point near k = (0.25, −0.07, 0.81) to the zone-boundary point k = (0.5, 0, 0.5). At their nearest, the two edges' k-points lie 0.30 Å⁻¹ apart. The least direct gap lies at a point near k = (0.25, −0.05, 1.08). Here k is in the reciprocal axes of the conventional cell."], "on_the_method": {"known_error": "On compounds with a large volume per atom in our tests, it missed measured formation enthalpies by 0.06 eV per atom and volumes by 1.7% on average. Its competing phases and elements may have used any of our builds. Put on one zero, their energies agreed within 0.13 meV per atom in nine of ten, but about one magnetic run in fifty ended in another state."}}, "run_times": {"relaxation_and_ground_state": ["The learned potential PET-MAD, first guess at the structure, which DFT may not use (10 atoms): 10 s on 4 vCPUs (AMD EPYC).", "Our DFT code, r²SCAN+rVV10 single point, 2 runs (10 atoms): 9 s (16 k-points) and 18 s (25 k-points, spin-polarised) on 4 vCPUs (Intel Xeon).", "Our DFT code, r²SCAN+rVV10 relaxation, 2 runs (10 atoms): 7 s (25 k-points, 6 steps) and 12 s (100 k-points, 2 steps) on 16 vCPUs (Intel Xeon).", "Our DFT code, r²SCAN+rVV10 single point with band energies, 3 runs (10 atoms, 25 k-points): from 9 s (bands at 45 k-points) to 15 s (bands at 69 k-points) on 16 vCPUs (Intel Xeon), summing to 34 s.", "Our DFT code, r²SCAN+rVV10+SOC single point with band energies, 2 runs (10 atoms, 16 k-points): 13 s (bands at 11 k-points) and 13 s (with a search for the band edges over many further k-points) on 16 vCPUs (Intel Xeon).", "Together these used 24 vCPU-minutes."]}}